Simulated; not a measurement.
{"formula": "C7H12INO", "space_group": "P-1", "property": "effective masses", "method": {"name": "r²SCAN+rVV10 without spin–orbit coupling or phonons, as the bare bands' conductivity masses, averaged over each edge's carriers at 300 K", "program": "The DFT code and BoltzTraP2 26.3.1"}, "notes": ["A carrier's mass is the harmonic mean over directions.", "The distance to the next band is the least at one k-point, among the states within 0.1 eV of the edge.", "A density-of-states mass gives the effective density of states at 300 K, and can lie under the conductivity mass where a band isn't parabolic.", "Spin–orbit coupling on its heavy atoms can change the masses markedly.", "Coordinates of k are in the reciprocal axes of the conventional cell.", "The remaining notes are on the crystal's structure and ground state.", "In a crystal of molecules, the gap in r²SCAN+rVV10 was typically 35 to 45% narrower than by G₀W₀ in our tests."], "caution": "Some of these results are doubtful; see the notes after them.", "values": {"electron_mass_mₑ": 7.4, "electron_masses_by_direction_mₑ": {"at 8° from [1−10]": 3.3, "at 23° from a": 14, "at 11° from the normal to the ab plane": 27}, "electron_density_of_states_mass_mₑ": 8.6, "effective_density_of_conduction_states_at_300_K_per_cm3": 6.3e+20, "conduction_bottom_at": "zone-boundary point k = (0, 0.5, 0.5)", "distance_to_the_next_conduction_band_eV": 0.6, "hole_mass_mₑ": 5.3, "hole_masses_by_direction_mₑ": {"at 9° from [110]": 2.8, "at 20° from [1−10]": 6.0, "at 5° from the normal to the ab plane": 25}, "hole_density_of_states_mass_mₑ": 4.0, "effective_density_of_valence_states_at_300_K_per_cm3": 2e+20, "valence_top_at": "Γ", "distance_to_the_next_valence_band_eV": 0.02}, "structure": {"cell": {"a": 4.686, "b": 7.587, "c": 11.885, "alpha": 76.89, "beta": 84.83, "gamma": 80.14}, "sites": [["C", "2i", 0.0109, 0.1804, 0.0982], ["C", "2i", 0.0525, 0.4736, 0.2165], ["C", "2i", 0.103, 0.1491, 0.3552], ["C", "2i", 0.1469, 0.35, 0.3311], ["C", "2i", 0.1526, 0.0019, 0.1763], ["C", "2i", 0.2242, 0.3114, 0.0556], ["C", "2i", 0.2938, 0.0355, 0.2782], ["H", "2i", 0.0662, 0.8525, 0.9773], ["H", "2i", 0.0614, 0.6148, 0.2204], ["H", "2i", -0.0166, 0.917, 0.2085], ["H", "2i", 0.0262, 0.4102, 0.4002], ["H", "2i", 0.1253, 0.8619, 0.6506], ["H", "2i", 0.1773, 0.7556, 0.8565], ["H", "2i", 0.1737, 0.5302, 0.7968], ["H", "2i", 0.1514, 0.0933, 0.4456], ["H", "2i", 0.3145, 0.9269, 0.1251], ["H", "2i", 0.3759, 0.3553, 0.3401], ["H", "2i", 0.3803, 0.5295, 0.0837], ["H", "2i", 0.4945, 0.091, 0.2499], ["O", "2i", 0.3897, 0.2961, 0.9693], ["N", "2i", 0.2365, 0.4393, 0.1158], ["I", "2i", 0.4691, 0.764, 0.3825]], "relaxed_in": "r²SCAN+rVV10", "starting_structure": "a measured one from the Crystallography Open Database"}, "ground_state": {"method": "r²SCAN+rVV10", "program": "dft", "energy_above_hull_meV_per_atom": 152, "magnetic_order": "none"}, "notes_on_the_results": {"notes": ["HSE06 puts the conduction bottom at zone-boundary point k = (0, 0.5, 0), so the electrons' masses may differ from these.", "HSE06 puts the valence top at zone-boundary point k = (0, 0.5, 0), so the holes' masses may differ from these.", "The remaining notes are on the crystal's structure and ground state.", "Its volume ends 8% smaller than in the measured structure from which it began. The calculation leaves out thermal and zero-point expansion."], "on_the_method": {"known_error": "We have no test on crystals of molecules or on bands as narrow as its electrons' and holes', whose masses depend strongly on the functional, and whose real carriers often hop as small polarons."}}, "run_times": {"this_property": ["r²SCAN+rVV10 single point with band energies, 6 runs (44 atoms, 24 k-points): from 7 s (bands at 1 k-point) to 42 s (bands at 308 k-points) on 16 vCPUs, summing to 1.9 min.", "BoltzTraP2, band interpolation and Boltzmann transport (44 atoms, 7 bands, 497 irreducible k-points): 5 s on 4 vCPUs (Intel Xeon).", "Together these used 31 vCPU-minutes."]}}